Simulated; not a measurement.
{"formula": "Li4Ta3NbO12", "space_group": "R3", "property": "surface energy and band edges", "of": {"face": "(0 1 -1 2)", "terminations": ["half a plane of O, with 2 O at 0.46 Å and TaNb at 0.95 Å beneath it as cut", "half a plane of O, with 2 Li at 0.25 Å, 2 O at 0.59 Å and 2 Ta at 1.17 Å beneath it as cut"]}, "method": {"name": "r²SCAN on a slab", "program": "dft"}, "notes": ["The cut leaves half of one plane on each side, and a face that ends in a whole plane can have very different values.", "The slab's two sides differ, so its energy and stress are their means, and any pair of numbers is in the order of the terminations.", "The slab is bare and stoichiometric. A learned potential (PET-OMat) chose its cut.", "The values leave out spin–orbit coupling.", "The remaining notes are on the crystal's structure and ground state.", "In a wide-gap oxide of Ti, V, Nb, Ta, Mo or W, the gap in r²SCAN is typically 0 to 15% below the measured edge of absorption, by our tests."], "caution": "Some of these results are doubtful; see the notes after them.", "structure": {"cell": {"a": 5.136, "c": 27.638}, "sites": [["Li", "3a", 0, 0, 0], ["Li", "3a", 0, 0, 0.2489], ["Li", "3a", 0, 0, 0.4987], ["Li", "3a", 0, 0, 0.7482], ["Ta", "3a", 0, 0, 0.1405], ["Ta", "3a", 0, 0, 0.3905], ["Ta", "3a", 0, 0, 0.8904], ["Nb", "3a", 0, 0, 0.6402], ["O", "9b", 0.0459, 0.7025, 0.3567], ["O", "9b", 0.0469, 0.3439, 0.1067], ["O", "9b", 0.0469, 0.3436, 0.6066], ["O", "9b", 0.0471, 0.703, 0.8567]], "relaxed_in": "r²SCAN", "starting_structure": "an ordered model of a disordered alloy, made by putting other elements into a structure from the Materials Project or the Crystallography Open Database and relaxing it with the learned potential PET-OMat", "slab": {"atoms": 100, "thickness_A": 21.2, "surface_cell": {"a": 5.14, "b": 9.68, "gamma": 90.0}}}, "values": {"mean_surface_energy_J_per_m2": null, "ionisation_energy_eV": null, "electron_affinity_eV": null}, "ground_state": {"method": "r²SCAN", "program": "dft", "energy_above_hull_meV_per_atom": 1, "magnetic_order": "none"}, "notes_on_the_results": {"notes": ["As cut, the slab has an electric field inside, from a polar cut or from charge that passes between its sides, and it wasn't relaxed. Another termination of this face needn't have one. Such a field tilts a slab's levels, and makes its energy depend on its thickness. So its figures are unreliable, and none is given as a value.", "The cut breaks 12.1 Li–O (2.03 to 2.29 Å), 8.0 Ta–O (1.90 to 2.09 Å) and 4.0 Nb–O (1.90 to 2.09 Å) bonds per nm², for the two new faces together."], "on_the_method": {"known_error": "None applies, since it gives no value."}}, "run_times": {"this_property": ["The learned potential PET-OMat, first guess at the structure, which DFT may not use (20 atoms): 8 s on 4 vCPUs (AMD EPYC).", "The learned potential PET-OMat, screening and relaxations of candidate slabs, 7 runs: from 2.2 min (at most 128 atoms, 1 face) to 15 min (at most 128 atoms, 14 faces) on 16 vCPUs, summing to 43 min.", "r²SCAN single point, 24 runs: from 11 s (60 atoms, 3 k-points, cell with vacuum) to 11 min (160 atoms, 44 k-points, cell with vacuum) on 16 vCPUs (AMD EPYC), summing to 61 min.", "r²SCAN single point, 5 runs (20 atoms): from 17 s (56 k-points) to 25 s (72 k-points) on 4 vCPUs (AMD EPYC), summing to 1.9 min.", "r²SCAN relaxation in a fixed cell, 2 runs (8 k-points, cell with vacuum): 51 s (60 atoms, 9 steps) and 2.2 min (100 atoms, 11 steps) on 16 vCPUs (AMD EPYC).", "r²SCAN single point with band energies (100 atoms, 8 k-points, bands at 22 k-points, cell with vacuum): 1.9 min on 16 vCPUs (AMD EPYC).", "r²SCAN single point with band energies (20 atoms, 32 k-points, bands at 1 k-point): 8 s on 4 vCPUs (AMD EPYC).", "HSE06 single point with band energies (20 atoms, 32 k-points, bands at 4 k-points): 25 s on 16 vCPUs (AMD EPYC).", "HSE06 single point (60 atoms, 3 k-points, cell with vacuum): 6.6 min on 16 vCPUs (AMD EPYC).", "Together these used 31 vCPU-hours.", "These runs were for 7 cuts of its faces together."]}}